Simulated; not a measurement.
{"step": "Zn(C2H5)2* + WOF4* → Zn(C2H5)2F* + WOF3*", "face": "W(110)", "about": "Part of a network of reactions for the thermal atomic layer deposition of W on itself. The slab was cut from the crystal at rev-vdW-DF2's lattice (a = 3.172 Å), and is 6.7 Å thick, with its lowest 50% of atoms held. In rev-vdW-DF2's tests of this slab with Cl, CO and an adatom, a finer k-mesh than the energies' moved an energy of adsorption by up to 0.04 eV (2.1%), a wider cell (where the site was the same) by 0.010 eV (0.5%), and more held layers by 0.02 eV (0.8%), where the percentages are of those energies' mean size.", "method": "Plane-wave PAW DFT in our DFT code. rev-vdW-DF2 made the structures and vibrations, from starts that learned potentials proposed, and r²SCAN+rVV10, optB88-vdW and RPBE are single points on those structures. optB88-vdW is close kin to rev-vdW-DF2, so their agreement shows little, and RPBE has no dispersion, so it binds large fragments too weakly. A star marks what is adsorbed. Each fragment is alone in its cell on a clean face, where a film that grows is crowded and rough. Energies are electronic, with no zero-point energy unless they say so. The slab is W100, with its lowest 50 atoms held, in a cell of 1.78 nm² by 25 Å, with a dipole correction. Its k-mesh is 2×2 shifted for structures and 3×3 shifted for energies, which are extrapolated from a Gaussian smearing of 0.2 eV. Each energy had a search for lower electronic states. rev-vdW-DF2's also tested for a magnet, and the other methods have spin only where it found one. Wavenumbers are with the slab held still, so by the reduced mass the stretch of a bond to one of its atoms is too low, by up to about half where that atom is much the lighter. Reactants and products are each at their lowest found, and apart, from runs that aren't among those timed here. For a metal complex that any cycle doses, a whole silane, H2, O2, O3 and N2O, that is only among the forms in which it lands from the gas. Atoms count as bonded within 1.22 times the sum of their covalent radii plus 0.1 Å, and hollows of different stacking aren't told apart.", "search": "The learned potential PET-MAD began 36 scans and 80 guesses with the bonds half made, and refined the lowest. Another learned potential climbed from 32 copies of the lowest tops. DFT tried 2 of the lowest paths, and a lower one may exist. Moves between sites and conformers are taken to be faster than the step. One calculator jumped between all these structures, which is the likely cause of any warning on its trajectory's energy.", "known_errors": ["Against 15 barriers of small molecules on Ru, Rh, Ir and NiAl, derived from measurements (three are those of functionals that match molecular beams, one of them RPBE), the mean absolute error was 0.41 eV (46% of the mean size) in rev-vdW-DF2, 0.50 (55%) in r²SCAN+rVV10, 0.35 (39%) in optB88-vdW and 0.16 (18%) in RPBE. On average rev-vdW-DF2 put the 7 from the gas 0.56 eV (77%) too low, the 5 splittings on the surface 0.29 eV (31%) too low and the 3 recombinations 0.28 eV (22%) too high. In rev-vdW-DF2, 29 differences between them of over 0.2 eV (0.87 on average) were 58% off, and 86% had the right sign. So rev-vdW-DF2 missed our pass mark (0.2 eV and 25%, with differences under 50% off and 85% right in sign). RPBE met it. Trends between faces are barely tested. No measured case had a halogen, a precursor or a large ligand, or was on Mo or a silicide.", "In all 26 whole reactions that were checked against tabulated enthalpies (of metal halides, carbonyls and RuO₄), all four methods put the way from the gaseous precursor to the film too far uphill, by a mean 1.6 to 1.9 eV a molecule (47% to 57% of the mean size). Their spread doesn't show this error, and how it's shared among the steps is unknown.", "A random 162 steps were searched again on PET-MAD alone, about three times as hard and from another seed. In rev-vdW-DF2 its top was over 0.1 eV lower (about 14% of a typical barrier) in 24, and that much higher in 11. Only 10 of the lower ones were converged saddles that lead to the products, and those were at most 0.5 eV lower.", "As a test of the program alone, VASP made r²SCAN+rVV10 single points on the same structures for 1099 steps of smaller fragments without spin. Its barriers differed from our DFT code's by a mean 0.004 eV (0.6% of their mean size), and by at most 0.03."], "outcome": "On the lowest proposed path DFT couldn't converge this step's saddle, so the barrier is only an estimate, which may be too high or too low. The top is no stationary point: DFT relaxed it with its reacting coordinates held where PET-MAD's path was highest, and with springs on any other bond within the adsorbate that was about to part. Its distances from the slab were held too, as a first relaxation slid away from that point or was otherwise unsound. ", "reaction_energy_eV": {"rev-vdW-DF2": -0.56, "r²SCAN+rVV10": -0.58, "optB88-vdW": -0.58, "RPBE": -0.6, "range": "0.04 eV, 7% of their mean size (0.02 eV without RPBE)", "signs": "agree"}, "in_rev-vdW-DF2": {"apart": {"Zn(C2H5)2*": "Zn to 4 W; C to 1 W", "WOF4*": "W to 4 W; F to 1 W (×3); O to 1 W", "WOF3*": "W to 4 W; F to 1 W (×2); O to 1 W", "Zn(C2H5)2F*": "Zn to 3 W; C to 1 W; H to 1 W; F to 1 W"}, "at_the_top": {"bonds_to_the_slab_Å": {"Zn1–W(s)": [2.76, 2.82, 2.92], "C9–W(s)": [2.34], "W16–W(s)": [2.6, 2.74, 2.99], "F17–W(s)": [2.42], "F19–W(s)": [2.23], "O21–W(s)": [2.04, 2.05, 2.18]}, "own_bonds_Å": {"Zn1–C2": 2.04, "C2–C5": 1.53, "Zn1–C9": 2.32, "Zn1–H10": 1.89, "C9–C12": 1.52, "W16–F17": 1.99, "W16–F18": 1.85, "W16–F19": 2.01, "Zn1–F20": 1.97, "W16–O21": 2.01}, "bader_charge_e": -2.05, "bader_charges_e": {"Zn1": 0.66, "C2": -0.26, "C5": 0.04, "C9": -0.37, "C12": 0.01, "W16": 1.78, "F17": -0.68, "F18": -0.61, "F19": -0.67, "F20": -0.74, "O21": -1.14}, "work_function_eV": {"clean": 5.04, "with_it": 5.11}, "d_band_centre_of_the_bonded_atoms_when_clean_eV": 0.01, "largest_move_of_a_slab_atom_Å": 0.23, "wavenumbers_cm-1": "132i 43i 18i 41 61 67 76 80 84 106 116 124 138 147 156 177 189 202 208 219 227 232 267 319 348 356 399 432 455 475 507 523 598 606 655 874 882 918 960 961 992 1092 1161 1198 1273 1328 1356 1370 1390 1396 1432 1440 1448 2611 2779 2907 2910 2925 2932 2965 2975 2979 3016"}}, "notes": ["Whatever has over nine atoms other than H is in a wider cell than the rest. Each energy is taken against its own cell's clean slab.", "Past the top further bonds part, to give WOF3* + ZnF* + 2 C2H5*, so the path doesn't end at the equation's products, and any backward rate follows only from detailed balance."], "run_times": ["a search for a fragment's poses with the learned potential PET-MAD (115 atoms): 1,599 s on 16 vCPUs (AMD EPYC).", "a search for a step's saddles with the learned potential PET-MAD (121 atoms): 3,742 s on 16 vCPUs (AMD EPYC).", "rev-vdW-DF2 search for a saddle and its ends in our DFT code, with the learned potential PET-MAD choosing the steps (121 atoms): 17,050 s on 16 vCPUs (AMD EPYC).", "rev-vdW-DF2 relaxation of a slab in our DFT code (100 atoms): 89 s on 16 vCPUs (AMD EPYC).", "rev-vdW-DF2 single point on a slab in our DFT code, with a search for lower electronic states, 2 runs (100 atoms): 66 to 1,211 s each on 16 vCPUs (AMD EPYC, Intel Xeon).", "r²SCAN+rVV10 single point on a slab in our DFT code, with a search for lower electronic states, 2 runs (100 to 121 atoms): 341 to 385 s each on 16 vCPUs (AMD EPYC).", "optB88-vdW single point on a slab in our DFT code, with a search for lower electronic states, 2 runs (100 to 121 atoms): 124 to 130 s each on 16 vCPUs (AMD EPYC).", "RPBE single point on a slab in our DFT code, with a search for lower electronic states, 2 runs (100 to 121 atoms): 95 to 159 s each on 16 vCPUs (AMD EPYC, Intel Xeon).", "searches for saddles and their ends with a learned potential, and not DFT (121 atoms): 37 s on one shared H100.", "rev-vdW-DF2 relaxation of a held top in our DFT code, with the learned potential PET-MAD choosing the steps (121 atoms): 192 s on 16 vCPUs (AMD EPYC).", "a run of our DFT code that needed more memory (121 atoms): 1,028 s on 16 vCPUs (Intel Xeon).", "rev-vdW-DF2 single point on a slab in our DFT code, with a search for lower electronic states (121 atoms): 385 s on 32 vCPUs (AMD EPYC).", "rev-vdW-DF2 force constants of an adsorbate by finite differences in our DFT code, 4 runs (121 atoms): 1,012 to 2,021 s each on 16 vCPUs (AMD EPYC, Intel Xeon)."]}